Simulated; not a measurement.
{"material": "amorphous Sn₀.₉Al₀.₁O₁.₉₅ on GaN", "family": "amorphous insulators on GaN and silicon carbide", "design": {"channel": "GaN", "host": "Sn", "guest": "Al", "share": 0.1, "nitrogen": 0}, "what": "one periodic stack of amorphous Sn₀.₉Al₀.₁O₁.₉₅ and GaN(0001), with two interfaces", "formula": "Al4Ga120Sn36H18N120O87", "method": "Quenched from the melt with the learned potential PET-MAD, and partly relaxed in r²SCAN with the channel's inner planes held. The barriers use this stack's line-up, HSE06 edges for the channel, and dielectric-dependent PBE0 edges for the vibrating glass. The channel is two mirrored halves, whose backs are capped with hydrogen and face each other across a gap.", "check_against_measurements": {"summary": "Barriers for holes were compared with 18 photoemission values from three groups, mostly of simple oxides on GaN. A change of insulator within one group's values was 0.63 eV off, against 1.03 eV for predicting no change, but among the metal oxides alone it was hardly better than predicting no change. Barriers for electrons failed the same check (1.6 eV off, no better than no change), and oxynitrides, the interface's own dipole and the other properties are unchecked.", "properties": {"barrier for holes": {"bar": "missed, with an error in a change of 0.63 eV, where 0.5 was allowed and predicting no change gives 1.03", "least_change_taken_as_resolved": "0.65 eV"}}, "failed": {"barrier for electrons": "an error in a change of 1.63 eV, against a bar of 0.50 and 1.60 for predicting no change"}}, "known_limit": "Against 12 measured cases on GaN and SiC, ten of this method's conduction edges were within about 0.8 eV, as often high as low. MgO's was about 3 eV too low, and that of an oxide of Al and Ti 1.5 eV too high. So a change in the barrier for electrons between insulators was no better than predicting none.", "caveats": ["By our own rule, a cell is partly crystallised if its cations' strongest Bragg peak is over half a perfect crystal's. Glassy ones have 0.15 to 0.4 of it, and some lie between.", "The hybrid's gaps of these glasses can miss those of real films by about 2 eV either way. Silica's is 9.9 eV against a measured 8.9 (Afanas'ev and Stesmans, 2000), and MgO's barriers on GaN are 2.3 eV for holes and 0.1 for electrons, against a measured 1.2 and 2.8 (Supardan and colleagues, 2019)."], "quench_ps": 13.8, "partly_crystallised": false, "strongest_bragg_peak_of_the_cations": 0.337, "barriers_ev": {"electrons": -0.981, "holes": 1.079}, "r2scan_gap_at_one_k_point_ev": 1.609, "largest_force_left_ev_angstrom": 0.097, "structure_from_learned_potential": {"lattice_angstrom": [[9.567, 5.524, 0.0], [-9.567, 5.524, 0.0], [0.0, 0.0, 46.275]], "sites_fractional": [["Ga", 0.9984, 0.4964, 0.6046], ["Ga", 0.1638, 0.8301, 0.6064], ["Ga", 0.9984, 0.995, 0.6082], ["Ga", 0.1635, 0.3296, 0.607], ["Ga", 0.3327, 0.663, 0.6064], ["Ga", 0.3313, 0.1664, 0.6068], ["Ga", 0.4987, 0.4964, 0.6059], ["Ga", 0.6643, 0.8302, 0.6066], ["Ga", 0.4971, 0.9955, 0.6058], ["Ga", 0.6639, 0.3283, 0.605], ["Ga", 0.8325, 0.6656, 0.6053], ["Ga", 0.8327, 0.165, 0.6065], ["N", 0.1664, 0.6641, 0.5924], ["N", 0.3305, 0.9973, 0.593], ["N", 0.1621, 0.1625, 0.5928], ["N", 0.3322, 0.497, 0.5927], ["N", 0.4981, 0.8293, 0.5921], ["N", 0.4995, 0.3309, 0.5918], ["N", 0.6659, 0.6649, 0.5923], ["N", 0.8314, 0.9972, 0.5935], ["N", 0.665, 0.1627, 0.5921], ["N", 0.8308, 0.4974, 0.5923], ["N", 0.9986, 0.8301, 0.592], ["N", 0.9972, 0.3302, 0.5917], ["Ga", 0.1671, 0.6668, 0.5503], ["Ga", 0.3329, 0.9999, 0.5507], ["Ga", 0.1658, 0.1659, 0.5509], ["Ga", 0.333, 0.4995, 0.5506], ["Ga", 0.4999, 0.8327, 0.5503], ["Ga", 0.4997, 0.3329, 0.5501], ["Ga", 0.6665, 0.6666, 0.5503], ["Ga", 0.8334, 0.9996, 0.551], ["Ga", 0.6668, 0.166, 0.5502], ["Ga", 0.8329, 0.4998, 0.5501], ["Ga", 0.0001, 0.8335, 0.5503], ["Ga", 0.9998, 0.3326, 0.5501], ["N", 0.0, 0.5, 0.5364], ["N", 0.1667, 0.8333, 0.5364], ["N", 0.0, 0.0, 0.5364], ["N", 0.1667, 0.3333, 0.5364], ["N", 0.3333, 0.6667, 0.5364], ["N", 0.3333, 0.1667, 0.5364], ["N", 0.5, 0.5, 0.5364], ["N", 0.6667, 0.8333, 0.5364], ["N", 0.5, 0.0, 0.5364], ["N", 0.6667, 0.3333, 0.5364], ["N", 0.8333, 0.6667, 0.5364], ["N", 0.8333, 0.1667, 0.5364], ["Ga", 0.0, 0.5, 0.4941], ["Ga", 0.1667, 0.8333, 0.4941], ["Ga", 0.0, 0.0, 0.4941], ["Ga", 0.1667, 0.3333, 0.4941], ["Ga", 0.3333, 0.6667, 0.4941], ["Ga", 0.3333, 0.1667, 0.4941], ["Ga", 0.5, 0.5, 0.4941], ["Ga", 0.6667, 0.8333, 0.4941], ["Ga", 0.5, 0.0, 0.4941], ["Ga", 0.6667, 0.3333, 0.4941], ["Ga", 0.8333, 0.6667, 0.4941], ["Ga", 0.8333, 0.1667, 0.4941], ["N", 0.1667, 0.6667, 0.4802], ["N", 0.3333, 1.0, 0.4802], ["N", 0.1667, 0.1667, 0.4802], ["N", 0.3333, 0.5, 0.4802], ["N", 0.5, 0.8333, 0.4802], ["N", 0.5, 0.3333, 0.4802], ["N", 0.6667, 0.6667, 0.4802], ["N", 0.8333, 1.0, 0.4802], ["N", 0.6667, 0.1667, 0.4802], ["N", 0.8333, 0.5, 0.4802], ["N", 0.0, 0.8333, 0.4802], ["N", 1.0, 0.3333, 0.4802], ["Ga", 0.1667, 0.6667, 0.438], ["Ga", 0.3333, 1.0, 0.438], ["Ga", 0.1667, 0.1667, 0.438], ["Ga", 0.3333, 0.5, 0.438], ["Ga", 0.5, 0.8333, 0.438], ["Ga", 0.5, 0.3333, 0.438], ["Ga", 0.6667, 0.6667, 0.438], ["Ga", 0.8333, 1.0, 0.438], ["Ga", 0.6667, 0.1667, 0.438], ["Ga", 0.8333, 0.5, 0.438], ["Ga", 0.0, 0.8333, 0.438], ["Ga", 1.0, 0.3333, 0.438], ["N", 0.0, 0.5, 0.4241], ["N", 0.1667, 0.8333, 0.4241], ["N", 0.0, 0.0, 0.4241], ["N", 0.1667, 0.3333, 0.4241], ["N", 0.3333, 0.6667, 0.4241], ["N", 0.3333, 0.1667, 0.4241], ["N", 0.5, 0.5, 0.4241], ["N", 0.6667, 0.8333, 0.4241], ["N", 0.5, 0.0, 0.4241], ["N", 0.6667, 0.3333, 0.4241], ["N", 0.8333, 0.6667, 0.4241], ["N", 0.8333, 0.1667, 0.4241], ["Ga", 0.0, 0.5, 0.3818], ["Ga", 0.1667, 0.8333, 0.3818], ["Ga", 0.0, 0.0, 0.3818], ["Ga", 0.1667, 0.3333, 0.3818], ["Ga", 0.3333, 0.6667, 0.3818], ["Ga", 0.3333, 0.1667, 0.3818], ["Ga", 0.5, 0.5, 0.3818], ["Ga", 0.6667, 0.8333, 0.3818], ["Ga", 0.5, 0.0, 0.3818], ["Ga", 0.6667, 0.3333, 0.3818], ["Ga", 0.8333, 0.6667, 0.3818], ["Ga", 0.8333, 0.1667, 0.3818], ["N", 0.1667, 0.6667, 0.368], ["N", 0.3333, 1.0, 0.368], ["N", 0.1667, 0.1667, 0.368], ["N", 0.3333, 0.5, 0.368], ["N", 0.5, 0.8333, 0.368], ["N", 0.5, 0.3333, 0.368], ["N", 0.6667, 0.6667, 0.368], ["N", 0.8333, 1.0, 0.368], ["N", 0.6667, 0.1667, 0.368], ["N", 0.8333, 0.5, 0.368], ["N", 0.0, 0.8333, 0.368], ["N", 1.0, 0.3333, 0.368], ["H", 0.3333, 1.0, 0.346], ["H", 0.1667, 0.1667, 0.346], ["H", 0.3333, 0.5, 0.346], ["H", 0.5, 0.8333, 0.346], ["H", 0.6667, 0.6667, 0.346], ["H", 0.6667, 0.1667, 0.346], ["H", 0.8333, 0.5, 0.346], ["H", 0.0, 0.8333, 0.346], ["H", 1.0, 0.3333, 0.346], ["Ga", 0.0019, 0.4961, 0.0004], ["Ga", 0.1638, 0.8263, 0.0009], ["Ga", 0.9956, 0.9924, 0.9981], ["Ga", 0.1681, 0.3261, 0.9992], ["Ga", 0.3318, 0.6639, 0.0], ["Ga", 0.3372, 0.1654, 0.0025], ["Ga", 0.4985, 0.4939, 0.9986], ["Ga", 0.665, 0.8321, 0.9992], ["Ga", 0.5011, 0.997, 0.0006], ["Ga", 0.6694, 0.3318, 0.9996], ["Ga", 0.8323, 0.6646, 0.9997], ["Ga", 0.8329, 0.1618, 0.9978], ["N", 0.1649, 0.6611, 0.0148], ["N", 0.3337, 0.9954, 0.0144], ["N", 0.1647, 0.1596, 0.0133], ["N", 0.3331, 0.4949, 0.0133], ["N", 0.4991, 0.8302, 0.0139], ["N", 0.5048, 0.333, 0.0147], ["N", 0.6631, 0.6638, 0.013], ["N", 0.8314, 0.9979, 0.0136], ["N", 0.668, 0.165, 0.0134], ["N", 0.836, 0.4994, 0.0137], ["N", 0.9977, 0.8289, 0.0141], ["N", 0.0004, 0.3264, 0.0131], ["Ga", 0.1665, 0.6658, 0.0563], ["Ga", 0.3335, 0.9991, 0.0563], ["Ga", 0.1655, 0.1654, 0.0556], ["Ga", 0.3336, 0.4992, 0.0555], ["Ga", 0.5002, 0.8328, 0.0559], ["Ga", 0.5015, 0.3342, 0.0563], ["Ga", 0.6659, 0.6663, 0.0554], ["Ga", 0.8332, 0.0001, 0.0554], ["Ga", 0.6674, 0.1668, 0.0556], ["Ga", 0.834, 0.5004, 0.0558], ["Ga", 0.9995, 0.8331, 0.0558], ["Ga", 0.9999, 0.3318, 0.0554], ["N", 0.0, 0.5, 0.07], ["N", 0.1667, 0.8333, 0.07], ["N", 0.0, 0.0, 0.07], ["N", 0.1667, 0.3333, 0.07], ["N", 0.3333, 0.6667, 0.07], ["N", 0.3333, 0.1667, 0.07], ["N", 0.5, 0.5, 0.07], ["N", 0.6667, 0.8333, 0.07], ["N", 0.5, 0.0, 0.07], ["N", 0.6667, 0.3333, 0.07], ["N", 0.8333, 0.6667, 0.07], ["N", 0.8333, 0.1667, 0.07], ["Ga", 0.0, 0.5, 0.1122], ["Ga", 0.1667, 0.8333, 0.1122], ["Ga", 0.0, 0.0, 0.1122], ["Ga", 0.1667, 0.3333, 0.1122], ["Ga", 0.3333, 0.6667, 0.1122], ["Ga", 0.3333, 0.1667, 0.1122], ["Ga", 0.5, 0.5, 0.1122], ["Ga", 0.6667, 0.8333, 0.1122], ["Ga", 0.5, 0.0, 0.1122], ["Ga", 0.6667, 0.3333, 0.1122], ["Ga", 0.8333, 0.6667, 0.1122], ["Ga", 0.8333, 0.1667, 0.1122], ["N", 0.1667, 0.6667, 0.1261], ["N", 0.3333, 1.0, 0.1261], ["N", 0.1667, 0.1667, 0.1261], ["N", 0.3333, 0.5, 0.1261], ["N", 0.5, 0.8333, 0.1261], ["N", 0.5, 0.3333, 0.1261], ["N", 0.6667, 0.6667, 0.1261], ["N", 0.8333, 1.0, 0.1261], ["N", 0.6667, 0.1667, 0.1261], ["N", 0.8333, 0.5, 0.1261], ["N", 0.0, 0.8333, 0.1261], ["N", 1.0, 0.3333, 0.1261], ["Ga", 0.1667, 0.6667, 0.1684], ["Ga", 0.3333, 1.0, 0.1684], ["Ga", 0.1667, 0.1667, 0.1684], ["Ga", 0.3333, 0.5, 0.1684], ["Ga", 0.5, 0.8333, 0.1684], ["Ga", 0.5, 0.3333, 0.1684], ["Ga", 0.6667, 0.6667, 0.1684], ["Ga", 0.8333, 1.0, 0.1684], ["Ga", 0.6667, 0.1667, 0.1684], ["Ga", 0.8333, 0.5, 0.1684], ["Ga", 0.0, 0.8333, 0.1684], ["Ga", 1.0, 0.3333, 0.1684], ["N", 0.0, 0.5, 0.1822], ["N", 0.1667, 0.8333, 0.1822], ["N", 0.0, 0.0, 0.1822], ["N", 0.1667, 0.3333, 0.1822], ["N", 0.3333, 0.6667, 0.1822], ["N", 0.3333, 0.1667, 0.1822], ["N", 0.5, 0.5, 0.1822], ["N", 0.6667, 0.8333, 0.1822], ["N", 0.5, 0.0, 0.1822], ["N", 0.6667, 0.3333, 0.1822], ["N", 0.8333, 0.6667, 0.1822], ["N", 0.8333, 0.1667, 0.1822], ["Ga", 0.0, 0.5, 0.2245], ["Ga", 0.1667, 0.8333, 0.2245], ["Ga", 0.0, 0.0, 0.2245], ["Ga", 0.1667, 0.3333, 0.2245], ["Ga", 0.3333, 0.6667, 0.2245], ["Ga", 0.3333, 0.1667, 0.2245], ["Ga", 0.5, 0.5, 0.2245], ["Ga", 0.6667, 0.8333, 0.2245], ["Ga", 0.5, 0.0, 0.2245], ["Ga", 0.6667, 0.3333, 0.2245], ["Ga", 0.8333, 0.6667, 0.2245], ["Ga", 0.8333, 0.1667, 0.2245], ["N", 0.1667, 0.6667, 0.2383], ["N", 0.3333, 1.0, 0.2383], ["N", 0.1667, 0.1667, 0.2383], ["N", 0.3333, 0.5, 0.2383], ["N", 0.5, 0.8333, 0.2383], ["N", 0.5, 0.3333, 0.2383], ["N", 0.6667, 0.6667, 0.2383], ["N", 0.8333, 1.0, 0.2383], ["N", 0.6667, 0.1667, 0.2383], ["N", 0.8333, 0.5, 0.2383], ["N", 0.0, 0.8333, 0.2383], ["N", 1.0, 0.3333, 0.2383], ["H", 0.3333, 1.0, 0.2604], ["H", 0.1667, 0.1667, 0.2604], ["H", 0.3333, 0.5, 0.2604], ["H", 0.5, 0.8333, 0.2604], ["H", 0.6667, 0.6667, 0.2604], ["H", 0.6667, 0.1667, 0.2604], ["H", 0.8333, 0.5, 0.2604], ["H", 0.0, 0.8333, 0.2604], ["H", 1.0, 0.3333, 0.2604], ["O", 0.824, 0.6554, 0.6465], ["O", 0.1099, 0.4836, 0.6962], ["O", 0.6873, 0.1789, 0.9126], ["O", 0.9917, 0.4999, 0.645], ["O", 0.3555, 0.8983, 0.8502], ["Sn", 0.4351, 0.5177, 0.7303], ["O", 0.8093, 0.4804, 0.7353], ["O", 0.8351, 0.1807, 0.6466], ["O", 0.532, 0.2232, 0.8622], ["O", 0.977, 0.5177, 0.8551], ["O", 0.513, 0.6675, 0.6967], ["Al", 0.2291, 0.9403, 0.8326], ["O", 0.6707, 0.32, 0.6458], ["O", 0.2489, 0.2584, 0.8904], ["Sn", 0.8233, 0.488, 0.6699], ["O", 0.6269, 0.0155, 0.8665], ["Sn", 0.1601, 0.6557, 0.6696], ["Sn", 0.0907, 0.9235, 0.7734], ["Sn", 0.1963, 0.5045, 0.939], ["O", 0.3389, 0.6402, 0.8678], ["Sn", 0.9712, 0.4617, 0.7289], ["O", 0.689, 0.2308, 0.7755], ["O", 0.0436, 0.3988, 0.9091], ["O", 0.4009, 0.9975, 0.905], ["O", 0.7855, 0.963, 0.9081], ["O", 0.7441, 0.2591, 0.831], ["O", 0.8507, 0.0759, 0.8214], ["O", 0.1126, 0.0159, 0.8107], ["Sn", 0.4985, 0.8257, 0.6733], ["Sn", 0.7961, 0.7793, 0.7434], ["O", 0.058, 0.2601, 0.7907], ["O", 0.1284, 0.6117, 0.7505], ["Sn", 0.9692, 0.6606, 0.8829], ["Sn", 0.8241, 0.8307, 0.9357], ["O", 0.1526, 0.8127, 0.8021], ["O", 0.9402, 0.7434, 0.7588], ["Sn", 0.6664, 0.4907, 0.9356], ["O", 0.954, 0.8156, 0.9059], ["O", 0.3297, 0.6804, 0.6466], ["Al", 0.8129, 0.449, 0.8319], ["O", 0.8363, 0.3279, 0.6909], ["O", 0.513, 0.492, 0.6454], ["O", 0.2634, 0.365, 0.7551], ["Sn", 0.3239, 0.2934, 0.9323], ["Sn", 0.8546, 0.3403, 0.934], ["O", 0.7081, 0.3597, 0.96], ["O", 0.4823, 0.2638, 0.7567], ["O", 0.2893, 0.3133, 0.8229], ["O", 0.0896, 0.8391, 0.8598], ["O", 0.2035, 0.0644, 0.9239], ["Sn", 0.1337, 0.4898, 0.8687], ["Sn", 0.658, 0.6551, 0.6711], ["Sn", 0.7796, 0.9784, 0.8629], ["Sn", 0.1115, 0.9986, 0.8865], ["O", 0.6625, 0.6521, 0.9142], ["Sn", 0.3017, 0.4643, 0.795], ["O", 0.3656, 0.1709, 0.9633], ["O", 0.6614, 0.7698, 0.8592], ["O", 0.6677, 0.8486, 0.9589], ["Al", 0.3487, 0.8113, 0.8836], ["O", 0.4872, 0.6101, 0.8119], ["O", 0.9313, 0.2879, 0.7503], ["Al", 0.5382, 0.1769, 0.8983], ["O", 0.8115, 0.1609, 0.9575], ["O", 0.349, 0.4954, 0.9157], ["O", 0.015, 0.4741, 0.9606], ["Sn", 0.6577, 0.15, 0.6717], ["O", 0.9705, 0.9765, 0.9597], ["O", 0.6326, 0.7931, 0.6462], ["O", 0.9721, 0.9617, 0.6465], ["O", 0.5202, 0.4989, 0.8627], ["Sn", 0.669, 0.4136, 0.7657], ["Sn", 0.6401, 0.9847, 0.9325], ["Sn", 0.3131, 0.9854, 0.9438], ["O", 0.5102, 0.3117, 0.9138], ["O", 0.745, 0.7745, 0.7985], ["Sn", 0.5447, 0.0698, 0.8355], ["O", 0.0559, 0.3116, 0.8488], ["Sn", 0.0621, 0.2104, 0.7451], ["O", 0.1637, 0.9701, 0.699], ["O", 0.188, 0.3291, 0.9584], ["O", 0.5511, 0.9518, 0.7984], ["Sn", 0.1052, 0.6239, 0.7916], ["O", 0.4044, 0.6272, 0.7621], ["O", 0.8056, 0.6618, 0.96], ["O", 0.1375, 0.8046, 0.646], ["O", 0.332, 0.1782, 0.6453], ["O", 0.3605, 0.366, 0.7018], ["O", 0.9907, 0.6501, 0.6907], ["O", 0.27, 0.9935, 0.7534], ["O", 0.9819, 0.036, 0.8633], ["Sn", 0.0079, 0.2945, 0.6728], ["O", 0.1585, 0.3503, 0.6453], ["Sn", 0.0102, 0.849, 0.6736], ["O", 0.4938, 0.4539, 0.9593], ["Sn", 0.503, 0.6447, 0.8903], ["O", 0.2578, 0.0887, 0.8551], ["O", 0.321, 0.8074, 0.6929], ["Sn", 0.857, 0.2436, 0.7969], ["O", 0.6522, 0.4792, 0.6884], ["O", 0.6754, 0.8584, 0.7478], ["O", 0.6259, 0.5699, 0.7478], ["O", 0.0224, 0.1824, 0.7034], ["O", 0.3272, 0.6648, 0.9611], ["Sn", 0.0716, 0.1618, 0.8274], ["Sn", 0.575, 0.7902, 0.7852], ["O", 0.6505, 0.9918, 0.6921], ["Sn", 0.4574, 0.3169, 0.6727], ["O", 0.2096, 0.5578, 0.8139], ["Sn", 0.3897, 0.2943, 0.8593], ["O", 0.6775, 0.4651, 0.808], ["O", 0.4007, 0.0777, 0.81], ["O", 0.493, 0.1643, 0.6907], ["O", 0.9156, 0.4621, 0.7987], ["O", 0.1669, 0.8213, 0.9618], ["O", 0.8073, 0.5922, 0.8517], ["O", 0.8311, 0.4954, 0.9113], ["O", 0.489, 0.8148, 0.907], ["O", 0.1663, 0.6834, 0.8955], ["Sn", 0.3383, 0.9844, 0.712], ["O", 0.5161, 0.9899, 0.645], ["Sn", 0.666, 0.6267, 0.8302], ["Sn", 0.4791, 0.0862, 0.7704], ["O", 0.4888, 0.9901, 0.7358], ["O", 0.4957, 0.995, 0.9599], ["O", 0.9887, 0.0078, 0.7523], ["O", 0.8253, 0.782, 0.6982]]}, "structure_after_r2scan": {"lattice_angstrom": [[9.567, 5.524, 0.0], [-9.567, 5.524, 0.0], [0.0, 0.0, 46.275]], "sites_fractional": [["Ga", 0.9992, 0.4981, 0.6044], ["Ga", 0.1643, 0.8321, 0.6061], ["Ga", 0.9992, 0.9977, 0.6079], ["Ga", 0.1641, 0.332, 0.6071], ["Ga", 0.3339, 0.6654, 0.6062], ["Ga", 0.3319, 0.1686, 0.6073], ["Ga", 0.4991, 0.4981, 0.606], ["Ga", 0.6649, 0.8322, 0.6065], ["Ga", 0.4985, 0.9979, 0.6057], ["Ga", 0.6638, 0.3295, 0.6048], ["Ga", 0.8332, 0.6678, 0.605], ["Ga", 0.8332, 0.1669, 0.6068], ["N", 0.1672, 0.666, 0.5924], ["N", 0.3315, 0.9996, 0.5933], ["N", 0.1636, 0.1651, 0.593], ["N", 0.333, 0.499, 0.5928], ["N", 0.4992, 0.8316, 0.5922], ["N", 0.4998, 0.3326, 0.592], ["N", 0.6663, 0.6667, 0.5924], ["N", 0.8319, 0.9993, 0.5936], ["N", 0.666, 0.1647, 0.5922], ["N", 0.8312, 0.4991, 0.5925], ["N", 0.9992, 0.8322, 0.592], ["N", 0.9976, 0.3317, 0.5918], ["Ga", 0.1673, 0.6671, 0.5502], ["Ga", 0.3331, 0.0004, 0.5507], ["Ga", 0.1661, 0.1664, 0.5509], ["Ga", 0.333, 0.4997, 0.5505], ["Ga", 0.5, 0.8331, 0.5502], ["Ga", 0.4995, 0.333, 0.5501], ["Ga", 0.6664, 0.6668, 0.5502], ["Ga", 0.8335, 0.0001, 0.5509], ["Ga", 0.667, 0.1662, 0.5501], ["Ga", 0.8329, 0.5, 0.55], ["Ga", 0.0002, 0.8338, 0.5501], ["Ga", 0.9998, 0.3326, 0.5501], ["N", 0.0, 0.5, 0.5364], ["N", 0.1667, 0.8333, 0.5364], ["N", 0.0, 0.0, 0.5364], ["N", 0.1667, 0.3333, 0.5364], ["N", 0.3333, 0.6667, 0.5364], ["N", 0.3333, 0.1667, 0.5364], ["N", 0.5, 0.5, 0.5364], ["N", 0.6667, 0.8333, 0.5364], ["N", 0.5, 0.0, 0.5364], ["N", 0.6667, 0.3333, 0.5364], ["N", 0.8333, 0.6667, 0.5364], ["N", 0.8333, 0.1667, 0.5364], ["Ga", 0.0, 0.5, 0.4941], ["Ga", 0.1667, 0.8333, 0.4941], ["Ga", 0.0, 0.0, 0.4941], ["Ga", 0.1667, 0.3333, 0.4941], ["Ga", 0.3333, 0.6667, 0.4941], ["Ga", 0.3333, 0.1667, 0.4941], ["Ga", 0.5, 0.5, 0.4941], ["Ga", 0.6667, 0.8333, 0.4941], ["Ga", 0.5, 0.0, 0.4941], ["Ga", 0.6667, 0.3333, 0.4941], ["Ga", 0.8333, 0.6667, 0.4941], ["Ga", 0.8333, 0.1667, 0.4941], ["N", 0.1667, 0.6667, 0.4802], ["N", 0.3333, 1.0, 0.4802], ["N", 0.1667, 0.1667, 0.4802], ["N", 0.3333, 0.5, 0.4802], ["N", 0.5, 0.8333, 0.4802], ["N", 0.5, 0.3333, 0.4802], ["N", 0.6667, 0.6667, 0.4802], ["N", 0.8333, 1.0, 0.4802], ["N", 0.6667, 0.1667, 0.4802], ["N", 0.8333, 0.5, 0.4802], ["N", 0.0, 0.8333, 0.4802], ["N", 1.0, 0.3333, 0.4802], ["Ga", 0.1667, 0.6667, 0.438], ["Ga", 0.3333, 1.0, 0.438], ["Ga", 0.1667, 0.1667, 0.438], ["Ga", 0.3333, 0.5, 0.438], ["Ga", 0.5, 0.8333, 0.438], ["Ga", 0.5, 0.3333, 0.438], ["Ga", 0.6667, 0.6667, 0.438], ["Ga", 0.8333, 1.0, 0.438], ["Ga", 0.6667, 0.1667, 0.438], ["Ga", 0.8333, 0.5, 0.438], ["Ga", 0.0, 0.8333, 0.438], ["Ga", 1.0, 0.3333, 0.438], ["N", 0.0, 0.5, 0.4241], ["N", 0.1667, 0.8333, 0.4241], ["N", 0.0, 0.0, 0.4241], ["N", 0.1667, 0.3333, 0.4241], ["N", 0.3333, 0.6667, 0.4241], ["N", 0.3333, 0.1667, 0.4241], ["N", 0.5, 0.5, 0.4241], ["N", 0.6667, 0.8333, 0.4241], ["N", 0.5, 0.0, 0.4241], ["N", 0.6667, 0.3333, 0.4241], ["N", 0.8333, 0.6667, 0.4241], ["N", 0.8333, 0.1667, 0.4241], ["Ga", 0.0, 0.5, 0.3818], ["Ga", 0.1667, 0.8333, 0.3818], ["Ga", 0.0, 0.0, 0.3818], ["Ga", 0.1667, 0.3333, 0.3818], ["Ga", 0.3333, 0.6667, 0.3818], ["Ga", 0.3333, 0.1667, 0.3818], ["Ga", 0.5, 0.5, 0.3818], ["Ga", 0.6667, 0.8333, 0.3818], ["Ga", 0.5, 0.0, 0.3818], ["Ga", 0.6667, 0.3333, 0.3818], ["Ga", 0.8333, 0.6667, 0.3818], ["Ga", 0.8333, 0.1667, 0.3818], ["N", 0.1667, 0.6667, 0.368], ["N", 0.3333, 1.0, 0.368], ["N", 0.1667, 0.1667, 0.368], ["N", 0.3333, 0.5, 0.368], ["N", 0.5, 0.8333, 0.368], ["N", 0.5, 0.3333, 0.368], ["N", 0.6667, 0.6667, 0.368], ["N", 0.8333, 1.0, 0.368], ["N", 0.6667, 0.1667, 0.368], ["N", 0.8333, 0.5, 0.368], ["N", 0.0, 0.8333, 0.368], ["N", 1.0, 0.3333, 0.368], ["H", 0.3333, 1.0, 0.346], ["H", 0.1667, 0.1667, 0.346], ["H", 0.3333, 0.5, 0.346], ["H", 0.5, 0.8333, 0.346], ["H", 0.6667, 0.6667, 0.346], ["H", 0.6667, 0.1667, 0.346], ["H", 0.8333, 0.5, 0.346], ["H", 0.0, 0.8333, 0.346], ["H", 1.0, 0.3333, 0.346], ["Ga", 0.0033, 0.5015, 0.0011], ["Ga", 0.1656, 0.8322, 0.0007], ["Ga", 0.9976, 0.9986, 0.9986], ["Ga", 0.1694, 0.3316, 0.9995], ["Ga", 0.3339, 0.6698, 0.0005], ["Ga", 0.3389, 0.1713, 0.0028], ["Ga", 0.5004, 0.4999, 0.9992], ["Ga", 0.6667, 0.8381, 0.9994], ["Ga", 0.5022, 0.0023, 0.0007], ["Ga", 0.6711, 0.338, 0.9997], ["Ga", 0.8341, 0.6706, 1.0], ["Ga", 0.8346, 0.1679, 0.998], ["N", 0.1668, 0.6673, 0.0148], ["N", 0.3351, 0.0008, 0.0143], ["N", 0.1667, 0.1655, 0.0134], ["N", 0.3345, 0.5002, 0.0134], ["N", 0.5012, 0.836, 0.0139], ["N", 0.5067, 0.3384, 0.0148], ["N", 0.6649, 0.6694, 0.0131], ["N", 0.8332, 0.0034, 0.0137], ["N", 0.6694, 0.1705, 0.0132], ["N", 0.8375, 0.5049, 0.0138], ["N", 0.9998, 0.8344, 0.014], ["N", 0.0021, 0.3316, 0.0131], ["Ga", 0.1666, 0.6668, 0.0564], ["Ga", 0.3336, 0.9996, 0.0563], ["Ga", 0.1657, 0.1662, 0.0558], ["Ga", 0.3336, 0.4998, 0.0557], ["Ga", 0.5005, 0.8336, 0.056], ["Ga", 0.5018, 0.3348, 0.0564], ["Ga", 0.6661, 0.6671, 0.0555], ["Ga", 0.8333, 0.0008, 0.0555], ["Ga", 0.6675, 0.1675, 0.0556], ["Ga", 0.834, 0.5011, 0.056], ["Ga", 0.9998, 0.8336, 0.0559], ["Ga", 0.0, 0.3322, 0.0556], ["N", 0.0, 0.5, 0.07], ["N", 0.1667, 0.8333, 0.07], ["N", 0.0, 0.0, 0.07], ["N", 0.1667, 0.3333, 0.07], ["N", 0.3333, 0.6667, 0.07], ["N", 0.3333, 0.1667, 0.07], ["N", 0.5, 0.5, 0.07], ["N", 0.6667, 0.8333, 0.07], ["N", 0.5, 0.0, 0.07], ["N", 0.6667, 0.3333, 0.07], ["N", 0.8333, 0.6667, 0.07], ["N", 0.8333, 0.1667, 0.07], ["Ga", 0.0, 0.5, 0.1122], ["Ga", 0.1667, 0.8333, 0.1122], ["Ga", 0.0, 0.0, 0.1122], ["Ga", 0.1667, 0.3333, 0.1122], ["Ga", 0.3333, 0.6667, 0.1122], ["Ga", 0.3333, 0.1667, 0.1122], ["Ga", 0.5, 0.5, 0.1122], ["Ga", 0.6667, 0.8333, 0.1122], ["Ga", 0.5, 0.0, 0.1122], ["Ga", 0.6667, 0.3333, 0.1122], ["Ga", 0.8333, 0.6667, 0.1122], ["Ga", 0.8333, 0.1667, 0.1122], ["N", 0.1667, 0.6667, 0.1261], ["N", 0.3333, 1.0, 0.1261], ["N", 0.1667, 0.1667, 0.1261], ["N", 0.3333, 0.5, 0.1261], ["N", 0.5, 0.8333, 0.1261], ["N", 0.5, 0.3333, 0.1261], ["N", 0.6667, 0.6667, 0.1261], ["N", 0.8333, 1.0, 0.1261], ["N", 0.6667, 0.1667, 0.1261], ["N", 0.8333, 0.5, 0.1261], ["N", 0.0, 0.8333, 0.1261], ["N", 1.0, 0.3333, 0.1261], ["Ga", 0.1667, 0.6667, 0.1684], ["Ga", 0.3333, 1.0, 0.1684], ["Ga", 0.1667, 0.1667, 0.1684], ["Ga", 0.3333, 0.5, 0.1684], ["Ga", 0.5, 0.8333, 0.1684], ["Ga", 0.5, 0.3333, 0.1684], ["Ga", 0.6667, 0.6667, 0.1684], ["Ga", 0.8333, 1.0, 0.1684], ["Ga", 0.6667, 0.1667, 0.1684], ["Ga", 0.8333, 0.5, 0.1684], ["Ga", 0.0, 0.8333, 0.1684], ["Ga", 1.0, 0.3333, 0.1684], ["N", 0.0, 0.5, 0.1822], ["N", 0.1667, 0.8333, 0.1822], ["N", 0.0, 0.0, 0.1822], ["N", 0.1667, 0.3333, 0.1822], ["N", 0.3333, 0.6667, 0.1822], ["N", 0.3333, 0.1667, 0.1822], ["N", 0.5, 0.5, 0.1822], ["N", 0.6667, 0.8333, 0.1822], ["N", 0.5, 0.0, 0.1822], ["N", 0.6667, 0.3333, 0.1822], ["N", 0.8333, 0.6667, 0.1822], ["N", 0.8333, 0.1667, 0.1822], ["Ga", 0.0, 0.5, 0.2245], ["Ga", 0.1667, 0.8333, 0.2245], ["Ga", 0.0, 0.0, 0.2245], ["Ga", 0.1667, 0.3333, 0.2245], ["Ga", 0.3333, 0.6667, 0.2245], ["Ga", 0.3333, 0.1667, 0.2245], ["Ga", 0.5, 0.5, 0.2245], ["Ga", 0.6667, 0.8333, 0.2245], ["Ga", 0.5, 0.0, 0.2245], ["Ga", 0.6667, 0.3333, 0.2245], ["Ga", 0.8333, 0.6667, 0.2245], ["Ga", 0.8333, 0.1667, 0.2245], ["N", 0.1667, 0.6667, 0.2383], ["N", 0.3333, 1.0, 0.2383], ["N", 0.1667, 0.1667, 0.2383], ["N", 0.3333, 0.5, 0.2383], ["N", 0.5, 0.8333, 0.2383], ["N", 0.5, 0.3333, 0.2383], ["N", 0.6667, 0.6667, 0.2383], ["N", 0.8333, 1.0, 0.2383], ["N", 0.6667, 0.1667, 0.2383], ["N", 0.8333, 0.5, 0.2383], ["N", 0.0, 0.8333, 0.2383], ["N", 1.0, 0.3333, 0.2383], ["H", 0.3333, 1.0, 0.2604], ["H", 0.1667, 0.1667, 0.2604], ["H", 0.3333, 0.5, 0.2604], ["H", 0.5, 0.8333, 0.2604], ["H", 0.6667, 0.6667, 0.2604], ["H", 0.6667, 0.1667, 0.2604], ["H", 0.8333, 0.5, 0.2604], ["H", 0.0, 0.8333, 0.2604], ["H", 1.0, 0.3333, 0.2604], ["O", 0.8278, 0.6624, 0.6466], ["O", 0.1175, 0.4953, 0.6961], ["O", 0.6922, 0.1989, 0.9129], ["O", 0.9943, 0.5046, 0.645], ["O", 0.3622, 0.9225, 0.8501], ["Sn", 0.4419, 0.5318, 0.731], ["O", 0.8186, 0.506, 0.7357], ["O", 0.8359, 0.1857, 0.6471], ["O", 0.5371, 0.2443, 0.862], ["O", 0.9807, 0.5401, 0.8553], ["O", 0.518, 0.6775, 0.6969], ["Al", 0.2353, 0.9635, 0.8325], ["O", 0.6704, 0.3238, 0.6458], ["O", 0.2571, 0.2785, 0.8909], ["Sn", 0.8245, 0.4928, 0.6689], ["O", 0.6352, 0.0423, 0.8667], ["Sn", 0.165, 0.6634, 0.6691], ["Sn", 0.0973, 0.9514, 0.7732], ["Sn", 0.2002, 0.5156, 0.9397], ["O", 0.3449, 0.6639, 0.8684], ["Sn", 0.9807, 0.4906, 0.7274], ["O", 0.6939, 0.2545, 0.7747], ["O", 0.0485, 0.4202, 0.9091], ["O", 0.406, 0.0176, 0.9047], ["O", 0.7921, 0.9842, 0.9084], ["O", 0.7495, 0.2846, 0.8305], ["O", 0.8567, 0.1015, 0.8221], ["O", 0.1166, 0.0406, 0.8107], ["Sn", 0.5018, 0.8331, 0.6732], ["Sn", 0.804, 0.8026, 0.7426], ["O", 0.0593, 0.2834, 0.7908], ["O", 0.1367, 0.64, 0.7495], ["Sn", 0.9735, 0.6836, 0.883], ["Sn", 0.8294, 0.8488, 0.936], ["O", 0.1626, 0.8406, 0.8011], ["O", 0.9478, 0.7691, 0.7592], ["Sn", 0.6724, 0.5093, 0.9358], ["O", 0.9586, 0.8375, 0.9055], ["O", 0.3336, 0.6874, 0.6465], ["Al", 0.8194, 0.4748, 0.832], ["O", 0.8371, 0.3366, 0.6911], ["O", 0.5153, 0.4974, 0.6457], ["O", 0.2673, 0.3868, 0.7556], ["Sn", 0.3317, 0.3099, 0.9327], ["Sn", 0.8587, 0.3588, 0.9342], ["O", 0.7129, 0.3766, 0.9602], ["O", 0.4913, 0.2989, 0.7574], ["O", 0.2951, 0.3381, 0.8227], ["O", 0.0941, 0.8618, 0.8592], ["O", 0.2083, 0.0805, 0.9236], ["Sn", 0.1391, 0.5162, 0.8693], ["Sn", 0.6598, 0.6606, 0.6711], ["Sn", 0.7856, 0.0015, 0.8633], ["Sn", 0.1176, 0.021, 0.8861], ["O", 0.6668, 0.6708, 0.9147], ["Sn", 0.3089, 0.4912, 0.7952], ["O", 0.3685, 0.1834, 0.9634], ["O", 0.6684, 0.7933, 0.8601], ["O", 0.6734, 0.8653, 0.9591], ["Al", 0.3558, 0.8361, 0.8836], ["O", 0.4928, 0.6354, 0.8124], ["O", 0.9412, 0.3188, 0.7499], ["Al", 0.5442, 0.1965, 0.898], ["O", 0.8149, 0.1764, 0.9577], ["O", 0.3553, 0.5145, 0.9161], ["O", 0.0187, 0.4846, 0.9612], ["Sn", 0.6597, 0.1566, 0.672], ["O", 0.9775, 0.9917, 0.96], ["O", 0.6366, 0.8001, 0.6465], ["O", 0.9784, 0.9707, 0.6465], ["O", 0.5235, 0.5215, 0.8627], ["Sn", 0.6816, 0.4421, 0.7663], ["Sn", 0.6471, 0.0045, 0.9331], ["Sn", 0.3165, 0.9998, 0.9436], ["O", 0.5171, 0.3308, 0.9138], ["O", 0.7524, 0.8005, 0.7997], ["Sn", 0.5516, 0.0913, 0.8349], ["O", 0.0672, 0.3399, 0.8491], ["Sn", 0.0658, 0.2349, 0.7453], ["O", 0.1579, 0.9631, 0.7002], ["O", 0.1931, 0.341, 0.9584], ["O", 0.5648, 0.9761, 0.7993], ["Sn", 0.1098, 0.65, 0.7905], ["O", 0.4144, 0.6492, 0.7618], ["O", 0.8102, 0.6782, 0.9602], ["O", 0.1378, 0.8082, 0.646], ["O", 0.3349, 0.1842, 0.646], ["O", 0.3693, 0.377, 0.7032], ["O", 0.9922, 0.6504, 0.691], ["O", 0.2755, 0.0343, 0.7522], ["O", 0.9896, 0.0641, 0.864], ["Sn", 0.0095, 0.3055, 0.6726], ["O", 0.1595, 0.3554, 0.6454], ["Sn", 0.0104, 0.8532, 0.673], ["O", 0.4984, 0.4676, 0.9595], ["Sn", 0.5079, 0.6665, 0.8911], ["O", 0.2631, 0.1119, 0.8546], ["O", 0.3243, 0.8149, 0.6931], ["Sn", 0.8608, 0.2678, 0.7967], ["O", 0.6565, 0.4858, 0.6884], ["O", 0.6855, 0.883, 0.7479], ["O", 0.6359, 0.5945, 0.748], ["O", 0.0284, 0.1992, 0.7038], ["O", 0.3296, 0.6766, 0.9616], ["Sn", 0.0769, 0.1875, 0.8275], ["Sn", 0.5843, 0.8149, 0.7852], ["O", 0.6474, 0.9987, 0.6935], ["Sn", 0.4596, 0.3237, 0.6734], ["O", 0.2145, 0.5845, 0.8128], ["Sn", 0.3958, 0.3167, 0.8592], ["O", 0.6853, 0.4923, 0.8083], ["O", 0.4073, 0.1013, 0.8097], ["O", 0.4932, 0.169, 0.6915], ["O", 0.9212, 0.4883, 0.7986], ["O", 0.1699, 0.8352, 0.9614], ["O", 0.8114, 0.6155, 0.8523], ["O", 0.8384, 0.5169, 0.9118], ["O", 0.4958, 0.8377, 0.9071], ["O", 0.1711, 0.7088, 0.8947], ["Sn", 0.3378, 0.9893, 0.7128], ["O", 0.5204, 0.9963, 0.6451], ["Sn", 0.6709, 0.6516, 0.8309], ["Sn", 0.4812, 0.1182, 0.7697], ["O", 0.482, 0.9974, 0.7389], ["O", 0.498, 0.0071, 0.9599], ["O", 0.9923, 0.0326, 0.7526], ["O", 0.8285, 0.7911, 0.6978]]}, "definitions": "The barrier for holes is the channel's valence edge less the insulator's, and that for electrons is the insulator's conduction edge less the channel's. By our own rule, the glass's valence edge passes over one filled level for every 20 anions, which in oxides usually puts it 0.2 to 0.7 eV under the highest, and with nitrogen can put it further. Its conduction edge passes over up to as many empty levels that are spread over fewer than ten atoms.", "run_times": ["r²SCAN and HSE06 on the channel's crystal (4 atoms): 11 s on 16 vCPUs (Intel Xeon).", "melt, quench and vibrations of the glass with PET-MAD, 6 runs (112 atoms): 1,582 to 2,910 s each on 4 vCPUs (AMD EPYC, Intel Xeon).", "r²SCAN relaxation of the glass in the DFT code, 6 runs (112 atoms): 161 to 542 s each on 16 vCPUs (AMD EPYC).", "levels of the glass in the DFT code, once with HSE06 and twice with dielectric-dependent PBE0, 6 runs (112 atoms): 300 to 754 s each on 16 vCPUs (AMD EPYC, Intel Xeon).", "melt and quench of the insulator on the channel with PET-MAD, 10 runs (295 atoms): 721 to 1,666 s each on 16 vCPUs (AMD EPYC, Intel Xeon).", "r²SCAN relaxation of the stack in the DFT code, 10 runs (385 atoms): 382 to 827 s each on 16 vCPUs (AMD EPYC, Intel Xeon)."]}